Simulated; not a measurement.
{"formula": "Zr13Zn2", "space_group": "P-1", "property": "Bader charges", "method": {"name": "r²SCAN, with Bader's analysis of the density", "program": "our DFT code", "known_error": "In our tests on over 100 crystals, our DFT code's and VASP's mean charges of an element differed by 0.01 e in the median, and by about 0.3 e at most, in perchlorates, where our DFT code's match a calculation with all the electrons."}, "notes": ["Sites are numbered by element in the order of the structure's list, and are given only where an element's atoms differ by 0.05 e or more.", "A Bader charge is not an oxidation state: in a salt it's usually smaller, and in an alloy it also counts how the atoms share the space.", "Our own script averages the atoms' charges, and gives any maximum of the density on a bond between two like atoms of a non-metal or metalloid to those atoms.", "Electrons between the atoms, as in an electride, count as an atom's unless the density has a maximum there."], "structure": {"cell": {"a": 5.892, "b": 7.849, "c": 8.024, "alpha": 65.03, "beta": 80.87, "gamma": 81.92}, "sites": [["Zr", "1a", 0, 0, 0], ["Zr", "2i", 0.1061, 0.437, 0.7445], ["Zr", "2i", 0.2016, 0.1981, 0.2015], ["Zr", "2i", 0.2814, 0.6259, 0.9756], ["Zr", "2i", 0.2929, 0.9534, 0.6277], ["Zr", "2i", 0.3933, 0.3963, 0.4019], ["Zr", "2i", 0.4724, 0.8319, 0.1828], ["Zn", "2i", 0.0796, 0.773, 0.4328]], "relaxed_in": "r²SCAN", "starting_structure": "a calculated one from the Alexandria database"}, "values": {"mean_charges_e": {"Zr": 0.2, "Zn": -1.32}, "charges_of_unlike_sites_e": {"Zr1": 0.57, "Zr2": 0.21, "Zr3": 0.61, "Zr4": -0.43, "Zr5": 0.1, "Zr6": 0.57, "Zr7": -0.02}, "mean_basin_volumes_Å3": {"Zr": 22.0, "Zn": 22.7}}, "ground_state": {"method": "r²SCAN", "program": "our DFT code", "energy_above_hull_meV_per_atom": 47, "magnetic_order": "none"}, "run_times": {"this_property": ["Our DFT code, r²SCAN single point with Bader charges (15 atoms, 294 k-points): 43 s on 16 vCPUs (AMD EPYC)."]}}